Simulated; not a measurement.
{"formula": "V4O9", "space_group": "Cmmm", "property": "electric field gradients and quadrupole couplings", "method": {"name": "r²SCAN+U (U = 1 eV on V)", "program": "dft", "known_error": "In our tests on 74 crystals, none a known magnet or with a U, 83 quadrupole couplings lay typically 10% from the measured ones, but small ones can be far off, and in four salts with nearly degenerate d orbitals Fe's Mössbauer splittings were mostly 1.6 to 3 times too large."}, "notes": ["The gradients are for atoms at rest. Vzz is the tensor's principal value of largest size. A coupling is the size of eQVzz/h, for the isotope's tabulated quadrupole moment Q (Stone, IAEA, INDC(NDS)-0833, 2021). A site's number counts its element's sites in the structure's order.", "The gradients are those of the magnetic state, whose order, uneven filling of the orbitals or slight distortion can give a site a gradient or an asymmetry that the structure's symmetry forbids. Where it makes a site's atoms differ, the largest is given. An NQR line leaves out the hyperfine field of that order, which would split it.", "The remaining notes are on the crystal's structure and ground state.", "r²SCAN+U can choose the wrong magnetic order, or give one to a crystal that really has none.", "A U can give moments to a compound with one d electron that really has none, as it does the metal SrVO₃, and VO₂, whose ions really pair."], "caution": "Some of these results are doubtful; see the notes after them.", "structure": {"cell": {"a": 8.626, "b": 10.373, "c": 7.29}, "sites": [["V", "8n", 0, 0.204, 0.2284], ["V", "8o", 0.3174, 0, 0.2557], ["O", "4g", 0.3007, 0, 0], ["O", "4h", 0.3465, 0, 0.5], ["O", "4i", 0, 0.1622, 0], ["O", "8n", 0, 0.3733, 0.2431], ["O", "16r", 0.1633, 0.1341, 0.2994]], "relaxed_in": "r²SCAN+U (U = 1 eV on V)", "starting_structure": "a calculated one from the Open Quantum Materials Database"}, "values": {"sites": {"V1": {"Vzz_1e21_V_per_m2": 6.93, "asymmetry": 0.07, "Vzz_axis": "towards a neighbouring O", "isotope": "51V", "quadrupole_coupling_size_MHz": 8.71, "highest_NQR_line_MHz": 1.87}, "V2": {"Vzz_1e21_V_per_m2": -1.41, "asymmetry": 0.88, "Vzz_axis": "along c (towards a neighbouring O)", "isotope": "51V", "quadrupole_coupling_size_MHz": 1.78, "highest_NQR_line_MHz": 0.349}, "O1": {"Vzz_1e21_V_per_m2": 0.51, "asymmetry": 0.8, "isotope": "17O", "quadrupole_coupling_size_MHz": 0.317, "highest_NQR_line_MHz": 0.087}, "O2": {"Vzz_1e21_V_per_m2": 1.59, "asymmetry": 0.37, "isotope": "17O", "quadrupole_coupling_size_MHz": 0.987, "highest_NQR_line_MHz": 0.289}, "O3": {"Vzz_1e21_V_per_m2": 4.56, "asymmetry": 0.43, "isotope": "17O", "quadrupole_coupling_size_MHz": 2.82, "highest_NQR_line_MHz": 0.819}, "O4": {"Vzz_1e21_V_per_m2": -2.96, "asymmetry": 0.83, "isotope": "17O", "quadrupole_coupling_size_MHz": 1.83, "highest_NQR_line_MHz": 0.498}, "O5": {"Vzz_1e21_V_per_m2": 3.65, "asymmetry": 0.86, "isotope": "17O", "quadrupole_coupling_size_MHz": 2.26, "highest_NQR_line_MHz": 0.612}}}, "ground_state": {"method": "r²SCAN+U", "program": "dft", "energy_above_hull_meV_per_atom": 77, "magnetic_order": "ferromagnetic", "kind_of_order_is_decided_in_this_method": false}, "notes_on_the_results": {"notes": ["By Löwdin's projections, V1's d orbitals hold 3.22 electrons, and dxy + dx²−y² − (dxz + dyz)/2 − dz² is +0.16, with z along the axis of Vzz; V2's d orbitals hold 3.12 electrons, and dxy + dx²−y² − (dxz + dyz)/2 − dz² is +0.43, with z along the axis of Vzz. These counts move charge from anions to cations, so they compare only between sites with like neighbours, and to about 0.03 electron. A positive imbalance makes Vzz more positive, but uneven p orbitals, which aren't counted, often outweigh it.", "Where the asymmetry is near 1, Vzz's sign and axis say little.", "The remaining notes are on the crystal's structure and ground state.", "Another structure of this formula, a measured one (COD 1528207) in space group Pnma, lies 67 meV per atom below the crystal.", "The magnetic order is undecided, since the lowest states are too close to rank with confidence.", "The gap depends on the order: in r²SCAN+U and on the same k-points, another state, with opposed spins and no net moment, has a gap that is 0.24 eV wider.", "The electrons with a U may settle in several states, and this is the lowest that a search found in this cell."]}, "run_times": {"this_property": ["r²SCAN+U single point with electric field gradients (26 atoms, 160 k-points, spin-polarised): 51 s on 16 vCPUs (Intel Xeon).", "r²SCAN+U single point (26 atoms, 160 k-points, spin-polarised): 27 s on 16 vCPUs (AMD EPYC).", "Together these used 21 vCPU-minutes."]}}